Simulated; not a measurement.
{"formula": "LaCu4Al", "space_group": "Cmmm", "property": "relaxed structure and formation energy", "method": {"name": "r²SCAN", "program": "dft", "known_error": "On alloys and other crystals with few anions or none in our tests, it missed measured formation enthalpies by 0.05 eV per atom and volumes by 1.5% on average. Its competing phases and elements may have used any of our builds. Put on one zero, their energies agreed within 0.13 meV per atom in nine of ten, but about one magnetic run in fifty ended in another state."}, "notes": ["A learned potential took the relaxation's first steps, and DFT finished it. No distortion of lower symmetry was looked for, except any that an order of spins or orbitals brings, so the crystal may be unstable against one.", "The hull is built from a list of measured and predicted phases of these elements, in the same method. Most of those were relaxed by a learned potential and then loosely by DFT, which in a few left the potential's cell as it was.", "In our tests the cohesive energies of 22 transition metals missed by 0.4 eV per atom on average, and a compound carries its elements' errors in proportion.", "The states at the Fermi level are averaged over about 0.1 eV.", "A label such as Cu1 counts that element's sites, in the structure's order.", "The formation energy is relative to double hcp La, fcc Cu and fcc Al.", "The relaxed crystal is itself among the listed phases, one from the Materials Project."], "structure": {"cell": {"a": 5.276, "b": 8.858, "c": 4.161}, "sites": [["La", "2a", 0, 0, 0], ["Cu", "4f", 0.25, 0.25, 0.5], ["Cu", "4i", 0, 0.3339, 0], ["Al", "2c", 0.5, 0, 0.5]], "relaxed_in": "r²SCAN", "before_relaxation": {"source": "a calculated one from the Materials Project", "space_group": "Cmmm", "cell": {"a": 5.263, "b": 8.86, "c": 4.161}, "sites": [["La", "2a", 0, 0, 0], ["Cu", "4f", 0.25, 0.25, 0.5], ["Cu", "4i", 0, 0.3336, 0], ["Al", "2c", 0.5, 0, 0.5]]}}, "values": {"formation_energy_eV_per_atom": -0.276, "energy_above_hull_meV_per_atom": 0, "cohesive_energy_eV_per_atom": 4.13, "band_gap_eV": 0.0, "states_at_fermi_level_per_eV_per_atom": 0.48, "unenhanced_sommerfeld_coefficient_mJ_per_K2_per_mol_of_atoms": 1.13, "density_g_per_cm3": 7.17, "volume_Å3_per_atom": 16.21, "magnetic_order": "none", "dimensions_of_bonding": 3, "is_polar": false, "nearest_neighbours_Å": {"Cu–Al": 2.55, "Cu–Cu": 2.57, "La–Cu": 2.96}, "neighbours": {"La": "14 Cu (2 at 2.96, 4 at 3.02 and 8 at 3.31 Å) and 4 Al at 3.36 Å", "Cu1": "6 Cu (4 at 2.57 and 2 at 2.64 Å), 2 Al at 2.58 Å and 4 La at 3.31 Å [icosahedron]", "Cu2": "2 Al at 2.55 Å, 7 Cu (4 at 2.57, 1 at 2.94 and 2 at 3.03 Å) and 3 La (1 at 2.96 and 2 at 3.02 Å)", "Al": "8 Cu (4 at 2.55 and 4 at 2.58 Å) and 4 La at 3.36 Å [icosahedron]"}, "lowest_mixture_of_other_formulas": [{"formula": "La2Cu7Al3", "space_group": "P2/m", "share_of_atoms": 0.667, "formation_energy_eV_per_atom": -0.338, "structure_is_from": "the Materials Project"}, {"formula": "LaCu5", "space_group": "P6/mmm", "share_of_atoms": 0.333, "formation_energy_eV_per_atom": -0.137, "structure_is_from": "the Materials Project"}], "energy_above_that_mixture_meV_per_atom": -4}, "notes_on_the_results": {"notes": ["Learned potentials relaxed some other structures of this formula and put them higher, and DFT didn't calculate them. The nearest is in space group P-6m2, and is estimated to lie about 65 meV per atom higher.", "No lower state came from starting with parallel spins."]}, "run_times": {"relaxation_and_ground_state": ["The learned potential PET-MAD, first guess at the structure, which DFT may not use (6 atoms): 13 s on 4 vCPUs (AMD EPYC).", "r²SCAN single point, 5 runs (6 atoms): from 8 s (336 k-points, spin-polarised, light settings) to 12 s (336 k-points, light settings) on 4 vCPUs, summing to 49 s.", "r²SCAN relaxation (6 atoms, 441 k-points, 6 steps): 4 s on one H100 GPU.", "r²SCAN relaxation (6 atoms, 864 k-points, 4 steps): 23 s on 4 vCPUs (Intel Xeon 6975P-C).", "r²SCAN single point with band energies (6 atoms, 504 k-points, bands at 347 k-points): 19 s on 4 vCPUs (Intel Xeon 6975P-C).", "Together these used 6.9 vCPU-minutes and 4 s of an H100."]}}